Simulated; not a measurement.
{"formula": "Pr2NCl3", "space_group": "Ibam", "property": "phonon spectrum", "method": {"name": "harmonic phonons by finite displacements in r²SCAN", "program": "Our DFT code for the forces and phonopy 4.13 for the interpolation, with our own scripts for the force constants and sums", "known_error": "In our tests of r²SCAN, 11 of 136 crystals with a measured structure had an imaginary mode, and in 7 crystals whose lowest mode was at 20i to 73i cm⁻¹, VASP's lay within 9 cm⁻¹ of it."}, "notes": ["The force constants are from frozen waves at 5 distinct wavevectors, on a superlattice that is at least 12 Å across.", "The LO–TO splitting is from Born charges and ε∞ found by perturbation theory in our DFT code with r²SCAN.", "The zone's boundary is listed only where a wave doubles the cell.", "The dispersion's lines are in the reciprocal axes of the conventional cell, and run from Γ up to the wave that doubles the primitive cell. A point with * is interpolated, which is least sure for the lowest branches, and can make a real mode imaginary. At ζ = 0 the longitudinal modes have their shift for that direction.", "A negative frequency is an imaginary one.", "Wavevectors q are in the reciprocal axes of the conventional cell. After ≡ comes the shortest equivalent one.", "Our tests of these vibrations against measurement had no crystal with a partly filled 4f shell in the core.", "The remaining notes are on the crystal's structure and ground state.", "Pr is calculated as trivalent, with its 4f electrons held in the core, so their moment and levels are left out. Its PAW file is pslibrary's, regenerated with an added f projector that was set by agreement with VASP.", "The gap in r²SCAN is usually too narrow, but the 4f levels that are left out, above all Pr's and Tb's, can really lie inside a wide gap, and make the real one narrower still."], "caution": "Some of these results are doubtful; see the notes after them.", "structure": {"cell": {"a": 6.882, "b": 13.656, "c": 6.196}, "sites": [["Pr", "8j", 0.1769, 0.0933, 0], ["N", "4a", 0, 0, 0.25], ["Cl", "4b", 0.5, 0, 0.25], ["Cl", "8j", 0.1805, 0.7987, 0]], "relaxed_in": "r²SCAN", "starting_structure": "a calculated one from the Materials Project"}, "values": {"has_imaginary_modes": true, "most_imaginary_frequency_cm-1": -36, "most_imaginary_at": "q = (0, 0, 1) ≡ (0, 1, 0)", "highest_frequency_cm-1": 618, "optical_frequencies_at_gamma_cm-1": [-34, 59, 68, 70, 75, 88, 88, 107, 107, 109, 126, 128, 132, 135, 147, 150, 156, 160, 178, 181, 190, 207, 210, 216, 224, 228, 288, 388, 410, 423, 487, 516, 611], "frequencies_at_zone_boundary_cm-1": {"q = (0, 0, 1) ≡ (0, 1, 0)": [-36, -13, -10, 47, 60, 78, 90, 93, 99, 103, 107, 115, 117, 119, 121, 124, 130, 140, 144, 155, 157, 159, 182, 193, 204, 207, 224, 233, 274, 288, 387, 409, 421, 499, 566, 618], "q = (1/2, 1/2, 0)": [-28, -16, 37, 42, 56, 75, 84, 96, 99, 102, 106, 109, 111, 118, 127, 131, 134, 142, 142, 152, 168, 174, 175, 200, 208, 210, 226, 231, 259, 288, 391, 409, 421, 517, 548, 615], "q = (0, 1/2, 1/2)": [37, 37, 68, 68, 78, 78, 86, 86, 97, 97, 113, 113, 117, 117, 125, 125, 131, 131, 150, 150, 179, 179, 196, 196, 213, 213, 226, 226, 234, 234, 415, 415, 495, 495, 575, 575], "q = (1/2, 0, 1/2)": [61, 61, 65, 65, 79, 79, 85, 85, 91, 91, 104, 104, 110, 110, 125, 125, 138, 138, 155, 155, 188, 188, 201, 201, 220, 220, 222, 222, 231, 231, 419, 419, 505, 505, 562, 562]}, "dispersion_cm-1": {"(ζ, 0, 0)": {"ζ = 0": [-34, 0, 0, 0, 59, 68, 73, 75, 88, 88, 107, 107, 109, 126, 128, 132, 135, 147, 150, 156, 160, 178, 181, 205, 210, 216, 225, 228, 261, 288, 388, 410, 423, 516, 537, 611], "ζ = 1/2*": [-34, 27, 27, 40, 71, 72, 85, 89, 97, 98, 108, 108, 109, 123, 128, 132, 135, 138, 142, 150, 168, 174, 180, 198, 208, 210, 226, 231, 259, 288, 391, 409, 422, 531, 534, 615], "ζ = 1": [-36, -13, -10, 47, 60, 78, 90, 93, 99, 103, 107, 115, 117, 119, 121, 124, 130, 140, 144, 155, 157, 159, 182, 193, 204, 207, 224, 233, 274, 288, 387, 409, 421, 499, 566, 618]}, "(0, ζ, 0)": {"ζ = 0": [-34, 0, 0, 0, 59, 68, 70, 75, 88, 88, 107, 107, 109, 128, 132, 135, 135, 147, 156, 156, 160, 178, 181, 190, 207, 210, 225, 228, 270, 288, 388, 410, 423, 487, 566, 611], "ζ = 1/2*": [-35, -11, 31, 33, 53, 63, 84, 86, 92, 93, 106, 111, 111, 127, 129, 130, 135, 142, 149, 153, 159, 171, 180, 192, 207, 208, 224, 230, 272, 288, 387, 409, 422, 493, 566, 614], "ζ = 1": [-36, -13, -10, 47, 60, 78, 90, 93, 99, 103, 107, 115, 117, 119, 121, 124, 130, 140, 144, 155, 157, 159, 182, 193, 204, 207, 224, 233, 274, 288, 387, 409, 421, 499, 566, 618]}, "(0, 0, ζ)": {"ζ = 0": [0, 0, 0, 59, 62, 68, 70, 75, 88, 88, 107, 107, 109, 126, 132, 135, 142, 147, 150, 156, 160, 178, 181, 190, 207, 210, 216, 225, 228, 288, 388, 410, 487, 516, 555, 611], "ζ = 1/2*": [31, 43, 68, 71, 77, 78, 83, 86, 96, 99, 108, 115, 118, 120, 121, 123, 127, 142, 144, 157, 178, 179, 189, 199, 211, 216, 224, 228, 233, 235, 414, 415, 493, 498, 564, 586], "ζ = 1": [-36, -13, -10, 47, 60, 78, 90, 93, 99, 103, 107, 115, 117, 119, 121, 124, 130, 140, 144, 155, 157, 159, 182, 193, 204, 207, 224, 233, 274, 288, 387, 409, 421, 499, 566, 618]}}, "density_of_states": {"bin_width_cm-1": 40, "percent_of_modes": [3, 12, 21, 17, 11, 14, 3, 1, 0, 1, 5, 1, 4, 2, 2, 2], "percent_imaginary": 0.9}, "mean_frequency_cm-1": null, "zero_point_energy_meV_per_atom": null, "vibrational_entropy_J_per_K_mol_atoms": null, "isochoric_heat_capacity_J_per_K_mol_atoms": null}, "ground_state": {"method": "r²SCAN", "program": "our DFT code", "energy_above_hull_meV_per_atom": 0, "magnetic_order_without_4f_moments": "none"}, "notes_on_the_results": {"notes": ["There are imaginary modes at 3 of the 5 wavevectors that were calculated. The lowest calculated mode is 36i cm⁻¹ at the zone-boundary point q = (0, 0, 1) ≡ (0, 1, 0). It has 95% of its kinetic energy on Cl, and moves the atoms mostly along c. Cl moves furthest. So the crystal would distort at 0 K, unless zero-point motion prevents it. Heat can make such a structure stable, which harmonic phonons can't show.", "The optical frequencies at Γ are without the shift of the longitudinal modes, which takes none above the highest.", "The sums over the modes don't count as values, since they need every mode to be real. With every imaginary mode, which is 0.9% of all, taken as a real one of the same size, the sums over the zone give a mean frequency of 195 cm⁻¹, a zero-point energy of 36.2 meV per atom, and at 298 K an entropy of 34.4 and a heat capacity of 22.6 J/(K·mol of atoms). The lowest gap in the spectrum runs from 288 to 387 cm⁻¹."]}, "run_times": {"this_property": ["Our DFT code, r²SCAN single point, 13 runs (12 atoms, 4×4×4 k-mesh): 15 to 30 s each on 4 vCPUs (AMD EPYC), summing to 5.4 min.", "Our DFT code, r²SCAN single point, 35 runs (24 atoms, 32 k-points): 14 to 22 s each on 16 vCPUs (AMD EPYC), summing to 10 min.", "Our DFT code, r²SCAN DFPT permittivity and Born charges with their ground state (12 atoms, 32 k-points, 64-point k-mesh for the field's response in a reduced basis, 240-point k-mesh for the sum of the electric susceptibility): 88 s on 16 vCPUs (AMD EPYC).", "phonopy, phonon spectrum and thermal properties from given force constants (12 atoms): 12 s on 4 vCPUs (Intel Xeon).", "phonopy, phonon density of states from given force constants (12 atoms): 6 s on 4 vCPUs (Intel Xeon).", "phonopy, phonon dispersion from given force constants (12 atoms): 3 s on 4 vCPUs (Intel Xeon).", "Together these used 3.5 vCPU-hours."]}}